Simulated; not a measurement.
{"formula": "ThPaN3", "space_group": "Pnma", "property": "electric field gradients and quadrupole couplings", "method": {"name": "r²SCAN", "program": "dft", "known_error": "In our tests on 74 crystals, 83 quadrupole couplings of various elements lay typically 10% from the measured ones, and within 25% four times in five, though small ones can be far off."}, "notes": ["The gradients are for atoms at rest. Vzz is the tensor's principal value of largest size. A coupling is the size of eQVzz/h, for the isotope's tabulated quadrupole moment Q (Stone, IAEA, INDC(NDS)-0833, 2021). A site's number counts its element's sites in the structure's order. The gradients are calculated with harder PAW data than usual, which can change the gradients at elements other than Pa by about a tenth.", "Spin–orbit coupling is left out, which can move the gradients at and beside Th and Pa. In our tests it moved some heavy elements' by next to nothing, and Bi's in Bi₂Se₃ by over half.", "The remaining notes are on the crystal's structure and ground state.", "Few compounds of Pa have been made, so a missing competing phase is likelier than usual.", "The gap in r²SCAN is typically 20 to 30% too narrow, by our tests.", "With spin–orbit coupling a gap in r²SCAN is usually too narrow, so it needn't be nearer the real one than the gap without."], "values": {"sites": {"Th": {"Vzz_1e21_V_per_m2": -40.5, "asymmetry": 0.64, "isotope": "229Th", "quadrupole_coupling_size_MHz": 3047, "highest_NQR_line_MHz": 855}, "Pa": {"Vzz_1e21_V_per_m2": 21.2, "asymmetry": 0.73, "Vzz_axis": "at 56° to its shortest bond (to N)"}, "N1": {"Vzz_1e21_V_per_m2": 1.22, "asymmetry": 0.35, "isotope": "14N", "quadrupole_coupling_size_MHz": 0.603, "highest_NQR_line_MHz": 0.505}, "N2": {"Vzz_1e21_V_per_m2": 2.69, "asymmetry": 0.55, "isotope": "14N", "quadrupole_coupling_size_MHz": 1.33, "highest_NQR_line_MHz": 1.18}}}, "structure": {"cell": {"a": 6.088, "b": 8.726, "c": 5.944}, "sites": [["Th", "4c", 0.0434, 0.25, 0.4878], ["Pa", "4a", 0, 0, 0], ["N", "4c", 0.4378, 0.25, 0.6308], ["N", "8d", 0.192, 0.5707, 0.696]], "relaxed_in": "r²SCAN", "starting_structure": "a guess, made by putting other elements into another crystal's structure, and relaxing or resizing it with learned potentials"}, "ground_state": {"method": "r²SCAN", "program": "dft", "energy_above_hull_meV_per_atom": 0, "magnetic_order": "none"}, "run_times": {"this_property": ["r²SCAN single point with electric field gradients (20 atoms, 144 k-points, 800 eV cutoff): 4.7 min on 4 vCPUs (Intel Xeon)."]}}